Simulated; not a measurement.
{"series": "C on Si's site in β-Si3N4, at each charge, as a scatterer of heat", "what_changes": "the charge", "about": "These values are gathered from the members' own records, and the series may have further members that aren't given here. A pair of members is compared in the methods that have both. The methods disagree on it if two put it in opposite orders, each by more than any stated margin, and it's otherwise too close to tell if one is within that margin. Signs are counted likewise. A percentage is null where the mean size is within the margin. Agreement between methods doesn't show that they're right.", "quantities": [{"quantity": "the thermal resistivity that 1e20 defects per cm³ add at 300 K, in m K/kW", "methods_and_checks": ["Each value is from VASP's force constants in that method, our T-matrix for one defect, and phono3py's Boltzmann equation, with our own sum over the three lowest branches. HSE06 and PBEsol take part of their force constants from r²SCAN, so the three aren't independent. Scattering by free carriers is left out, and for dopants that give them the measured added resistivity is typically four times r²SCAN's. For other impurities r²SCAN's is typically off by a factor of 1.6, either way. Both missed our pass mark of 1.5. Defects nearly always lower the conductivity, so the tally of signs says little here."], "members": [{"member": "a charge of 0", "note": "Our conductivity of pure β-Si3N4 is 1.5 to 2 times the measured one.", "r²SCAN": 1.35, "HSE06": 1.45, "PBEsol": 1.71}, {"member": "a charge of −2", "note": "In r²SCAN the guest has moved 0.9 Å off the site of the Si that it replaces, so it isn't a plain substitution. Our conductivity of pure β-Si3N4 is 1.5 to 2 times the measured one.", "r²SCAN": 3.72, "HSE06": 3.81, "PBEsol": 4.6}], "agreement": {"all methods": {"on_each_member's_sign": {"agree": 2, "disagree": 0}, "on_each_pair's_order": {"agree": 1, "disagree": 0}}, "HSE06 against r²SCAN": {"on_each_member's_sign": {"agree": 2, "disagree": 0}, "on_each_pair's_order": {"agree": 1, "disagree": 0}, "mean_difference": 0.095, "mean_absolute_difference_as_percent_of_the_mean_size": 3.7, "mean_absolute_difference_in_changes_between_members_as_percent_of_their_mean_size": 0.4}, "PBEsol against r²SCAN": {"on_each_member's_sign": {"agree": 2, "disagree": 0}, "on_each_pair's_order": {"agree": 1, "disagree": 0}, "mean_difference": 0.62, "mean_absolute_difference_as_percent_of_the_mean_size": 24.5, "mean_absolute_difference_in_changes_between_members_as_percent_of_their_mean_size": 21.9}}}, {"quantity": "the fall in the conductivity, as a mean over directions, at 300 K with 1e20 defects per cm³, in per cent", "methods_and_checks": ["Each value is from VASP's force constants in that method, our T-matrix for one defect, and phono3py's Boltzmann equation, with our own sum over the three lowest branches. HSE06 and PBEsol take part of their force constants from r²SCAN, so the three aren't independent. Scattering by free carriers is left out, and for dopants that give them the measured added resistivity is typically four times r²SCAN's. For other impurities r²SCAN's is typically off by a factor of 1.6, either way. Both missed our pass mark of 1.5. Defects nearly always lower the conductivity, so the tally of signs says little here."], "members": [{"member": "a charge of 0", "note": "Our conductivity of pure β-Si3N4 is 1.5 to 2 times the measured one.", "r²SCAN": 22.0, "HSE06": 23.1, "PBEsol": 22.0}, {"member": "a charge of −2", "note": "In r²SCAN the guest has moved 0.9 Å off the site of the Si that it replaces, so it isn't a plain substitution. Our conductivity of pure β-Si3N4 is 1.5 to 2 times the measured one.", "r²SCAN": 43.6, "HSE06": 44.1, "PBEsol": 43.1}], "agreement": {"margin": 1.0, "all methods": {"on_each_member's_sign": {"agree": 2, "disagree": 0}, "on_each_pair's_order": {"agree": 1, "disagree": 0}}, "HSE06 against r²SCAN": {"on_each_member's_sign": {"agree": 2, "disagree": 0}, "on_each_pair's_order": {"agree": 1, "disagree": 0}, "mean_difference": 0.8, "mean_absolute_difference_as_percent_of_the_mean_size": 2.4, "mean_absolute_difference_in_changes_between_members_as_percent_of_their_mean_size": 2.8}, "PBEsol against r²SCAN": {"on_each_member's_sign": {"agree": 2, "disagree": 0}, "on_each_pair's_order": {"agree": 1, "disagree": 0}, "mean_difference": -0.25, "mean_absolute_difference_as_percent_of_the_mean_size": 0.8, "mean_absolute_difference_in_changes_between_members_as_percent_of_their_mean_size": 2.3}}}, {"quantity": "the guest's mean stiffness against being moved alone, as a change in per cent from that of the atom that it replaces", "methods_and_checks": ["Each value is from VASP's force constants in that method, our T-matrix for one defect, and phono3py's Boltzmann equation, with our own sum over the three lowest branches. HSE06 and PBEsol take part of their force constants from r²SCAN, so the three aren't independent. Scattering by free carriers is left out, and for dopants that give them the measured added resistivity is typically four times r²SCAN's. For other impurities r²SCAN's is typically off by a factor of 1.6, either way. Both missed our pass mark of 1.5."], "members": [{"member": "a charge of 0", "note": "Our conductivity of pure β-Si3N4 is 1.5 to 2 times the measured one.", "r²SCAN": -29.0, "HSE06": -21.0, "PBEsol": -25.0}, {"member": "a charge of −2", "note": "In r²SCAN the guest has moved 0.9 Å off the site of the Si that it replaces, so it isn't a plain substitution. Our conductivity of pure β-Si3N4 is 1.5 to 2 times the measured one.", "r²SCAN": -30.0, "HSE06": -24.0, "PBEsol": -26.0}], "agreement": {"margin": 2.0, "all methods": {"on_each_member's_sign": {"agree": 2, "disagree": 0}, "on_each_pair's_order": {"agree": 0, "disagree": 0, "too_close_to_tell": 1}}, "HSE06 against r²SCAN": {"on_each_member's_sign": {"agree": 2, "disagree": 0}, "on_each_pair's_order": {"agree": 0, "disagree": 0, "too_close_to_tell": 1}, "mean_difference": 7.0, "mean_absolute_difference_as_percent_of_the_mean_size": 23.7, "mean_absolute_difference_in_changes_between_members_as_percent_of_their_mean_size": null}, "PBEsol against r²SCAN": {"on_each_member's_sign": {"agree": 2, "disagree": 0}, "on_each_pair's_order": {"agree": 0, "disagree": 0, "too_close_to_tell": 1}, "mean_difference": 4.0, "mean_absolute_difference_as_percent_of_the_mean_size": 13.6, "mean_absolute_difference_in_changes_between_members_as_percent_of_their_mean_size": null}}}]}